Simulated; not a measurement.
{"property": "hyperfine couplings of a paramagnetic defect, as ESR and ENDOR would see them", "host": "monoclinic ZrO₂", "formula": "ZrO2", "defect": "Ru on a site of Zr", "symbol": "Ru_Zr", "charge": 1, "spin_S": "3/2", "method": "Every coupling is calculated by DFT, and not measured, in the plane-wave PAW program VASP 6.6.1 (a patched build), with the tensors as in Szász, Hornos, Marsman and Gali (Phys. Rev. B 88, 075202). Each is under its method's name: the screened hybrid HSE06; DD-PBE0, an unscreened hybrid with a share of 1/ε∞ = 0.206 of exact exchange (with ε∞ from r²SCAN in our DFT code); the meta-GGA r²SCAN; or the GGA PBEsol. With less exact exchange a trapped carrier tends to spread further. The cell has 144 sites, on r²SCAN's lattice from our DFT code, with the Γ point alone, a cutoff of 400 eV and the PAW files O, Ru_sv_GW and Zr_sv_GW. The starting structure and the spin came from an earlier search over sites, shapes and spins, in r²SCAN and HSE06 in our DFT code. HSE06 relaxed it at that spin, aiming at forces under 0.05 eV/Å. Each method was then made self-consistent at that one structure and spin, from HSE06's orbitals. The contact term includes VASP's perturbative term for the core's polarisation at O and Ru, which VASP finds with a GGA's potential in every method. It leaves out the frozen core's polarisation at Zr. No zero-field splitting is given, since this method can't give one for spins on heavier atoms or on separate anions. The calculation is scalar-relativistic, with no spin–orbit coupling, and so has no g shift and no orbital term. It has no vibrations either. Nuclear spins, moments and abundances are from EasySpin's table, after Stone (IAEA INDC(NDS)-0658 and 0650).", "lab_check": "For transition-metal guests' own nuclei, the method missed its check against 28 measured couplings: HSE06's median error in a coupling's size was 39%, with 8 within 30%. DD-PBE0's was 39%, r²SCAN's 51% and PBEsol's 48%. Even the 16 d³ and d⁵ ions of V to Fe, which have little orbital moment, were all too small in size in HSE06, by 30 to 57%. The 5 d⁷ and d⁸ ions of Co, Ni and Cu, whose orbital term is left out, were all too large, by 15 to 216%. For nuclei other than transition-metal guests' own, the method passed its check against 73 measured couplings of 45 centres: HSE06's median error in a coupling's size was 7%, with 65 within 30%. DD-PBE0's was 7%, r²SCAN's 10% and PBEsol's 19%. HSE06's median error in 16 measured quadrupole couplings' sizes was 8%, and 58 of 71 centres had the point group of their source's model. Signs weren't checked, and many of the measured values were read from abstracts or from others' tables. Another 8 measured centres have no finished calculation.", "known_error": "In tests in HSE06 on a few centres, the largest coupling of the atom with the most spin changed by up to 7% in a cell twice as large (5 centres, in SiC, AlN, Si₃N₄ and HfO₂), by up to 3% with a higher cutoff and finer grids (9 centres), and by under 1% when relaxed further (10). In the first two of those tests, weaker couplings changed by up to 11% and 6%. All of those were at the Γ point. For five more centres in smaller cells of InGaZnO₄, In₂O₃ and ZnO, three of them at a mean-value point, the higher cutoff and finer grids changed none by over 4%. In narrower gaps the spin reaches further, and the errors are larger: for Se⁺ in Si, in PBEsol, 512 sites on a mesh changed the nearest Si's coupling by about 20%, and a weaker one by over a factor of two. Each PAW file was tested on a few small radicals or free ions, against all-electron X2C in PySCF in the same functional, with the coupling's operator by our own code. Each isotope below has VASP's error in a for the worst test with s-like spin, and for the worst with pure p or d spin, whose a comes from polarisation alone, where there was such a test. Those errors are percentages of the all-electron HSE06 value, and a positive one lies on the side away from zero. With p or d spin, much of r²SCAN's and PBEsol's difference from HSE06 in a is this error in the core's treatment, so b and the atoms' spins compare the functionals more fairly. The field gradients weren't tested in that way. Quadrupole couplings of B, Zn, Ga, Ge and In may be somewhat off. Searching 47 defects again, with three times the random moves, found a state that was over 0.1 eV lower at 5 of their 154 stable charges (3%), all in oxides.", "definitions": "Couplings are for H = S·A·I, with the state's whole spin S, and include the sign of the isotope's magnetic moment. The isotropic part a is the contact term. The axial part b is half of the dipolar principal value of largest size, so an axial tensor has a + 2b along its axis and a − b across it. At g = 2, 28.0 MHz splits a line by 1 mT. Vzz is the electric field gradient's principal value of largest size, and η is |Vxx − Vyy|/|Vzz|. In the methods other than HSE06, b and Vzz are from the principal values whose axes lie nearest to HSE06's. An atom's spin is the net spin, in electrons, of all the space that is nearer to it than to any other atom, so a vacancy's is shared among its neighbours. The parts by angular momentum are those within its PAW sphere, which misses much of a diffuse orbital and can take in some of a neighbour's. Places are in Å from the defect's middle. They and the axes are in the Cartesian frame of the primitive cell below. A small v is a vacancy.", "notes": ["Spin lies in the d shell of Ru. Except in high-spin d⁵ and octahedral d³, the missing orbital term can change its couplings by up to a factor of three, or even their sign.", "The quadrupole coupling of Ru may be somewhat off, through its PAW file.", "A small a of Zr is rough, and wasn't used in finding the point group. The couplings were calculated with VASP's fine grid doubled. "], "structure_in_HSE06": {"in_words": "One Ru lies on a 7-fold site of Zr, with 6 O at 1.87 to 2.06 Å.", "atoms_as_element_x_y_z_spin": ["Ru 0.00 0.00 0.00 2.15", "O -1.56 1.03 -0.10 0.21", "O -0.94 -1.40 0.89 0.22", "O -0.67 -0.73 -1.66 0.09", "O 0.75 1.16 1.51 0.10", "O 1.56 -1.14 -0.65 0.08", "O 1.11 1.41 -1.02 0.03", "O 1.41 -1.34 2.08 0.01"]}, "spin_on_all_atoms_by_element": {"HSE06": {"O": 0.81, "Ru": 2.15, "Zr": 0.03}, "DD-PBE0": {"O": 0.84, "Ru": 2.12, "Zr": 0.04}, "r²SCAN": {"O": 0.9, "Ru": 2.06, "Zr": 0.05}, "PBEsol": {"O": 1.01, "Ru": 1.91, "Zr": 0.07}}, "isotopes": {"¹⁰¹Ru": {"I": "5/2", "γ/2π_MHz/T": -2.195, "Q_barn": 0.46, "natural_abundance_percent": 17.06, "tests_on_radicals": {"with pure d spin": {"all_electron_a_in_HSE06_MHz": 149, "VASP's_error_percent": {"HSE06": 1, "r²SCAN": 4, "PBEsol": 0}}}}, "¹⁷O": {"I": "5/2", "γ/2π_MHz/T": -5.774, "Q_barn": -0.0256, "natural_abundance_percent": 0.038, "tests_on_radicals": {"with s-like spin": {"all_electron_a_in_HSE06_MHz": -275, "VASP's_error_percent": {"HSE06": 3, "r²SCAN": 15, "PBEsol": 6}}, "with pure p spin": {"all_electron_a_in_HSE06_MHz": -58.8, "VASP's_error_percent": {"HSE06": 5, "r²SCAN": 69, "PBEsol": 19}}, "VASP's_error_in_b_in_HSE06_percent": 2}}, "⁹¹Zr": {"I": "5/2", "γ/2π_MHz/T": -3.975, "Q_barn": -0.176, "natural_abundance_percent": 11.22, "tests_on_radicals": {"with pure d spin": {"all_electron_a_in_HSE06_MHz": 241, "VASP's_error_percent": {"HSE06": 16, "r²SCAN": 58}}, "with s-like spin": {"all_electron_a_in_HSE06_MHz": -255, "VASP's_error_percent": {"HSE06": -12, "r²SCAN": -9, "PBEsol": -10}}, "VASP's_error_in_b_in_HSE06_percent": 0}}}, "about_the_shells": "No symmetry was imposed on the runs. The approximate point group has those of the crystal's operations that keep the nearby atoms within 0.07 Å (0.2 Å in a flexible network, if its bonds match), and the main spins and their couplings within 15%, in HSE06 or on a mesh if one was run. Spins and tensors are averaged over it, since the supercell and its k-point often have less symmetry than the defect. Where they split like nuclei by more than that, the group found is too low. A shell is the nuclei of one element that lie about as far from the defect's middle and whose principal values match within about 5% of the largest, by symmetry or by chance. Its values are their mean, and its place, neighbours and axis are those of one of them. Only the defect's own atoms, those with the most spin and the most strongly coupled are given, and none that lies nearly as close to the defect's image in the next cell. The values are for one frozen structure, whose spin can be gathered on fewer atoms than ESR finds. A real centre that hops or tunnels between like distortions shows their average, and one on another of the host's sites may differ.", "approximate_point_group": "C1", "shells": [{"nucleus": "¹⁰¹Ru", "count": 1, "role": "the defect's own and the one with the most spin in HSE06", "place_Å": "0.00 0.00 0.00", "neighbours": "6 O at 1.87 to 2.06 Å", "spin_on_each_atom": {"HSE06": 2.154, "DD-PBE0": 2.12, "r²SCAN": 2.059, "PBEsol": 1.914}, "spin_in_its_sphere_in_HSE06": {"s": 0.009, "p": 0.01, "d": 2.1, "f": 0.001}, "isotropic_a_MHz": {"HSE06": 68.7, "DD-PBE0": 67.6, "r²SCAN": 64.5, "PBEsol": 43.5}, "core's_part_of_a_in_HSE06_MHz": 21.0, "axial_b_MHz": {"HSE06": -2.07, "DD-PBE0": -2.1, "r²SCAN": -1.82, "PBEsol": -2.21}, "principal_values_in_HSE06_MHz": [71.9, 69.6, 64.5], "axis_of_b_in_HSE06": "0.58 -0.33 0.74", "quadrupole_coupling_eQVzz/h_MHz": {"HSE06": 59.2, "DD-PBE0": 58.2, "r²SCAN": 55.6, "PBEsol": 51.0}, "η_in_HSE06": 0.14}, {"nucleus": "¹⁷O", "count": 1, "place_Å": "-0.94 -1.40 0.89", "from_the_nearest_atom_with_the_most_spin_Å": 1.91, "neighbours": "1 Ru at 1.91 Å and 2 Zr at 2.26 to 2.27 Å", "spin_on_each_atom": {"HSE06": 0.218, "DD-PBE0": 0.224, "r²SCAN": 0.229, "PBEsol": 0.248}, "spin_in_its_sphere_in_HSE06": {"s": 0.003, "p": 0.166}, "isotropic_a_MHz": {"HSE06": -5.69, "DD-PBE0": -5.06, "r²SCAN": -9.61, "PBEsol": -2.4}, "core's_part_of_a_in_HSE06_MHz": 9.54, "axial_b_MHz": {"HSE06": 6.93, "DD-PBE0": 6.9, "r²SCAN": 6.55, "PBEsol": 6.54}, "principal_values_in_HSE06_MHz": [-19.0, 8.17, -6.23], "quadrupole_coupling_eQVzz/h_MHz": {"HSE06": -5.2, "DD-PBE0": -5.06, "r²SCAN": -4.86, "PBEsol": -4.35}, "η_in_HSE06": 0.13}, {"nucleus": "¹⁷O", "count": 1, "place_Å": "-1.56 1.03 -0.10", "from_the_nearest_atom_with_the_most_spin_Å": 1.87, "neighbours": "1 Ru at 1.87 Å and 2 Zr at 2.15 to 2.23 Å", "spin_on_each_atom": {"HSE06": 0.206, "DD-PBE0": 0.211, "r²SCAN": 0.215, "PBEsol": 0.232}, "spin_in_its_sphere_in_HSE06": {"s": 0.003, "p": 0.155}, "isotropic_a_MHz": {"HSE06": -6.17, "DD-PBE0": -5.61, "r²SCAN": -10.0, "PBEsol": -3.27}, "core's_part_of_a_in_HSE06_MHz": 9.0, "axial_b_MHz": {"HSE06": 6.6, "DD-PBE0": 6.57, "r²SCAN": 6.29, "PBEsol": 6.24}, "principal_values_in_HSE06_MHz": [-15.3, -10.2, 7.03], "axis_of_b_in_HSE06": "0.77 -0.46 0.44", "quadrupole_coupling_eQVzz/h_MHz": {"HSE06": -4.67, "DD-PBE0": -4.53, "r²SCAN": -4.31, "PBEsol": -3.81}, "η_in_HSE06": 0.23}, {"nucleus": "¹⁷O", "count": 1, "place_Å": "-0.67 -0.73 -1.66", "from_the_nearest_atom_with_the_most_spin_Å": 1.93, "neighbours": "1 Ru at 1.93 Å and 2 Zr at 2.12 Å", "spin_on_each_atom": {"HSE06": 0.092, "DD-PBE0": 0.096, "r²SCAN": 0.102, "PBEsol": 0.114}, "spin_in_its_sphere_in_HSE06": {"s": 0.002, "p": 0.063}, "isotropic_a_MHz": {"HSE06": -3.59, "DD-PBE0": -3.4, "r²SCAN": -5.61, "PBEsol": -2.43}, "core's_part_of_a_in_HSE06_MHz": 3.64, "axial_b_MHz": {"HSE06": -4.35, "DD-PBE0": -4.34, "r²SCAN": -4.16, "PBEsol": -4.21}, "principal_values_in_HSE06_MHz": [-12.3, 4.17, -2.65], "axis_of_b_in_HSE06": "0.53 0.81 -0.25", "quadrupole_coupling_eQVzz/h_MHz": {"HSE06": -4.78, "DD-PBE0": -4.66, "r²SCAN": -4.43, "PBEsol": -3.99}, "η_in_HSE06": 0.29}, {"nucleus": "⁹¹Zr", "count": 1, "place_Å": "-2.45 0.37 -2.03", "from_the_nearest_atom_with_the_most_spin_Å": 3.2, "neighbours": "7 O at 2.04 to 2.25 Å", "spin_on_each_atom": {"HSE06": 0.002, "DD-PBE0": 0.002, "r²SCAN": 0.003, "PBEsol": 0.006}, "spin_in_its_sphere_in_HSE06": {"s": 0.003, "p": 0.001, "d": -0.001}, "isotropic_a_MHz": {"HSE06": -7.08, "DD-PBE0": -7.28, "r²SCAN": -6.72, "PBEsol": -8.09}, "axial_b_MHz": {"HSE06": -0.98, "DD-PBE0": -1.0, "r²SCAN": -0.99, "PBEsol": -1.16}, "principal_values_in_HSE06_MHz": [-9.03, -6.35, -5.85], "axis_of_b_in_HSE06": "0.73 -0.07 0.68", "quadrupole_coupling_eQVzz/h_MHz": {"HSE06": -19.3, "DD-PBE0": -19.3, "r²SCAN": -19.3, "PBEsol": -19.0}, "η_in_HSE06": 0.91}, {"nucleus": "¹⁷O", "count": 1, "place_Å": "1.56 -1.14 -0.65", "from_the_nearest_atom_with_the_most_spin_Å": 2.04, "neighbours": "1 Ru at 2.04 Å and 3 Zr at 2.19 to 2.34 Å", "spin_on_each_atom": {"HSE06": 0.082, "DD-PBE0": 0.084, "r²SCAN": 0.089, "PBEsol": 0.096}, "spin_in_its_sphere_in_HSE06": {"s": 0.002, "p": 0.055}, "isotropic_a_MHz": {"HSE06": -4.12, "DD-PBE0": -3.92, "r²SCAN": -6.12, "PBEsol": -2.81}, "core's_part_of_a_in_HSE06_MHz": 3.15, "axial_b_MHz": {"HSE06": 2.9, "DD-PBE0": 2.89, "r²SCAN": 2.88, "PBEsol": 2.82}, "principal_values_in_HSE06_MHz": [-8.9, -5.14, 1.68], "axis_of_b_in_HSE06": "-0.37 0.27 0.89", "quadrupole_coupling_eQVzz/h_MHz": {"HSE06": -3.47, "DD-PBE0": -3.41, "r²SCAN": -3.31, "PBEsol": -3.03}, "η_in_HSE06": 0.08}, {"nucleus": "¹⁷O", "count": 1, "place_Å": "0.75 1.16 1.51", "from_the_nearest_atom_with_the_most_spin_Å": 2.04, "neighbours": "1 Ru at 2.04 Å and 3 Zr at 2.21 to 2.51 Å", "spin_on_each_atom": {"HSE06": 0.102, "DD-PBE0": 0.106, "r²SCAN": 0.113, "PBEsol": 0.125}, "spin_in_its_sphere_in_HSE06": {"s": 0.002, "p": 0.071}, "isotropic_a_MHz": {"HSE06": -3.7, "DD-PBE0": -3.46, "r²SCAN": -6.39, "PBEsol": -2.23}, "core's_part_of_a_in_HSE06_MHz": 4.08, "axial_b_MHz": {"HSE06": 3.44, "DD-PBE0": 3.45, "r²SCAN": 3.39, "PBEsol": 3.45}, "principal_values_in_HSE06_MHz": [-8.36, -5.92, 3.18], "axis_of_b_in_HSE06": "0.40 0.85 0.33", "quadrupole_coupling_eQVzz/h_MHz": {"HSE06": -3.79, "DD-PBE0": -3.69, "r²SCAN": -3.49, "PBEsol": -3.17}, "η_in_HSE06": 0.31}, {"nucleus": "⁹¹Zr", "count": 1, "place_Å": "0.55 -2.30 -2.40", "from_the_nearest_atom_with_the_most_spin_Å": 3.37, "neighbours": "7 O at 2.05 to 2.33 Å", "spin_on_each_atom": {"HSE06": 0.004, "DD-PBE0": 0.005, "r²SCAN": 0.006, "PBEsol": 0.009}, "spin_in_its_sphere_in_HSE06": {"s": 0.002, "p": 0.001, "d": 0.002}, "isotropic_a_MHz": {"HSE06": -4.58, "DD-PBE0": -4.72, "r²SCAN": -4.37, "PBEsol": -5.3}, "axial_b_MHz": {"HSE06": -0.63, "DD-PBE0": -0.65, "r²SCAN": -0.65, "PBEsol": -0.74}, "principal_values_in_HSE06_MHz": [-5.85, -4.18, -3.72], "axis_of_b_in_HSE06": "-0.20 0.75 0.63", "quadrupole_coupling_eQVzz/h_MHz": {"HSE06": -29.8, "DD-PBE0": -29.8, "r²SCAN": -29.3, "PBEsol": -29.7}, "η_in_HSE06": 0.33}], "agreement_between_methods": {"about": "Each is against HSE06. The overlap is 1 − Σ|s − s′|/Σ(|s| + |s′|) over all atoms, and is 1 where their spins are the same. The counts and the mean are over the shells above that have a principal value of 5 MHz or more in HSE06, and the mean is of the changes' sizes, in the principal value whose axis lies nearest to that of HSE06's largest. DD-PBE0 has nearly HSE06's share of exact exchange in this host, so their agreement is little test.", "DD-PBE0": {"overlap_of_the_atoms'_spins": 0.99, "shells_with_the_same_sign_of_a": "8 of 8", "same_strongest_shell": true, "mean_change_in_the_largest_principal_value_percent": 3}, "r²SCAN": {"overlap_of_the_atoms'_spins": 0.97, "shells_with_the_same_sign_of_a": "8 of 8", "same_strongest_shell": true, "mean_change_in_the_largest_principal_value_percent": 15}, "PBEsol": {"overlap_of_the_atoms'_spins": 0.92, "shells_with_the_same_sign_of_a": "8 of 8", "same_strongest_shell": true, "mean_change_in_the_largest_principal_value_percent": 19}}, "host_crystal": {"space_group": "P2_1/c", "primitive_cell_Å": ["5.1534 0.0000 -0.0098", "0.0000 5.2249 0.0000", "-0.8617 0.0000 5.2606"], "supercell_matrix": [[-1, -2, -1], [1, -2, 1], [-2, 1, 1]], "nearest_image_Å": 12.5}, "run_times": ["a rough start in PBEsol or PBEsol+U, an HSE06 relaxation, and the couplings in HSE06 and then in the three other methods, in VASP (144 atoms): 11,250 s on 16 vCPUs (Intel Xeon)."]}